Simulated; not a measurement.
{"series": "Wet etching of [In(OH)₃–OSi(OH)₃]⁻, with 3 further water molecules", "what_changes": "the etchant", "about": "These values are gathered from the members' own records, and the series may have further members that aren't given here. A pair of members is compared in the methods that have both. The methods disagree on it if two put it in opposite orders, each by more than any stated margin, and it's otherwise too close to tell if one is within that margin. Signs are counted likewise. A percentage is null where the mean size is within the margin. Agreement between methods doesn't show that they're right.", "quantities": [{"quantity": "the free-energy barrier at 25 °C, in kJ/mol, as the largest rise from the separate reactants, their complex or an intermediate", "methods_and_checks": ["Each cluster is a free molecule, whose name gives the bond that breaks after a dash, or as atoms 1 and 2 of its SMILES, and one step's rate isn't a film's etch rate. The functionals' values are def2-TZVPD single points by PySCF 2.15.1, in SMD water unless another continuum is named, on B3LYP-D4's structures, which a learned potential proposed, and with B3LYP-D4's vibrations. Any CCSD(T) is Psi4 1.11's DLPNO, with MP2's correction to the basis limit and ωB97M-V's solvation. The separate reactants are the cluster alone, and the etchant with its waters, each at 1 mol/L but for water, which is pure. Every method's barrier is along the path whose top is the lowest found by ωB97M-V, though it may start from a minimum beside that path, and every method's highest free energy is on that same path, which needn't be the lowest by the other methods. These calculations missed their check against measurements. ωB97M-V's barriers are 13 kJ/mol (17%) off on average for molecules in water, and order 49 of 53 clearly different pairs rightly, but its differences are about as far off as the measured ones are large. Against films' etch rates it's 27 kJ/mol (30%) off for Si, Ge and their compounds, and 44 (54%) too low for metals' oxides. It orders only 24 of 35 clear pairs of films rightly, and wrongly makes nitride faster than silica in dilute HF, and Ge slower than Si in H₂O₂.", "A metal starts with at most four neighbours here, fewer than it has in many solids, and so may react far more easily than its film. Its levels include its uptake of water, which is taken to be fast, so they aren't like for like with a nonmetal's. It can take up only the case's own few waters, which it shares with any second metal, so it may still have too few.", {"for": ["OH⁻"], "about": "Water's own path also runs in such a bath, so a barrier above water's doesn't mean that this etchant slows the step."}, {"for": ["HF with H₃O⁺", "HCl"], "about": "The etchant's parts start together, and the cost of bringing them together from a dilute bath is left out."}], "members": [{"member": "water", "note": "Hydrolysis.", "ωB97M-V": 23.3, "PBE0-D3(BJ)": 18.4, "r²SCAN-D4": 23.9, "LC-ωPBE-D3(BJ)": 24.0, "ωB97M-V in C-PCM": 21.9}, {"member": "OH⁻", "note": "Hydrolysis. Its record lists a doubt.", "ωB97M-V": 33.9, "PBE0-D3(BJ)": 32.5, "r²SCAN-D4": 37.5, "LC-ωPBE-D3(BJ)": 33.3, "ωB97M-V in C-PCM": 35.6}, {"member": "HF", "note": "Binding first.", "ωB97M-V": 30.7, "PBE0-D3(BJ)": 27.3, "r²SCAN-D4": 21.8, "LC-ωPBE-D3(BJ)": 25.9, "ωB97M-V in C-PCM": 25.5}, {"member": "F⁻", "note": "Binding first. Its record lists a doubt.", "ωB97M-V": 41.1, "PBE0-D3(BJ)": 41.9, "r²SCAN-D4": 26.6, "LC-ωPBE-D3(BJ)": 48.7, "ωB97M-V in C-PCM": 29.0}, {"member": "HF₂⁻", "note": "Binding first. Its record lists a doubt.", "ωB97M-V": 24.7, "PBE0-D3(BJ)": 16.4, "r²SCAN-D4": 20.8, "LC-ωPBE-D3(BJ)": 19.8, "ωB97M-V in C-PCM": 28.2}, {"member": "HF with H₃O⁺", "note": "Binding first. Its zero leaves out the coming together of HF and H₃O⁺ from a dilute bath, whose free energy is +21 kJ/mol by ωB97M-V at 1 mol/L, from three waters round each.", "ωB97M-V": 36.5, "PBE0-D3(BJ)": 34.0, "r²SCAN-D4": 34.0, "LC-ωPBE-D3(BJ)": 32.4, "ωB97M-V in C-PCM": 41.1}, {"member": "H₃PO₄", "note": "Binding first. Its record lists a doubt.", "ωB97M-V": 40.7, "PBE0-D3(BJ)": 34.3, "r²SCAN-D4": 38.0, "LC-ωPBE-D3(BJ)": 39.1, "ωB97M-V in C-PCM": 48.7}, {"member": "HCl", "note": "Binding first. Its zero leaves out the coming together of Cl⁻ and H₃O⁺ from a dilute bath, whose free energy is +22 kJ/mol by ωB97M-V at 1 mol/L, from three waters round each.", "ωB97M-V": 25.8, "PBE0-D3(BJ)": 21.1, "r²SCAN-D4": 19.2, "LC-ωPBE-D3(BJ)": 21.8, "ωB97M-V in C-PCM": 25.4}, {"member": "H₂O₂, keeping its O–O bond", "note": "Binding first.", "ωB97M-V": 39.3, "PBE0-D3(BJ)": 31.2, "LC-ωPBE-D3(BJ)": 36.1, "ωB97M-V in C-PCM": 44.7}]}, {"quantity": "the path's highest free energy above the separate reactants at 25 °C, in kJ/mol", "methods_and_checks": ["Each cluster is a free molecule, whose name gives the bond that breaks after a dash, or as atoms 1 and 2 of its SMILES, and one step's rate isn't a film's etch rate. The functionals' values are def2-TZVPD single points by PySCF 2.15.1, in SMD water unless another continuum is named, on B3LYP-D4's structures, which a learned potential proposed, and with B3LYP-D4's vibrations. Any CCSD(T) is Psi4 1.11's DLPNO, with MP2's correction to the basis limit and ωB97M-V's solvation. The separate reactants are the cluster alone, and the etchant with its waters, each at 1 mol/L but for water, which is pure. Every method's barrier is along the path whose top is the lowest found by ωB97M-V, though it may start from a minimum beside that path, and every method's highest free energy is on that same path, which needn't be the lowest by the other methods. These calculations missed their check against measurements. ωB97M-V's barriers are 13 kJ/mol (17%) off on average for molecules in water, and order 49 of 53 clearly different pairs rightly, but its differences are about as far off as the measured ones are large. Against films' etch rates it's 27 kJ/mol (30%) off for Si, Ge and their compounds, and 44 (54%) too low for metals' oxides. It orders only 24 of 35 clear pairs of films rightly, and wrongly makes nitride faster than silica in dilute HF, and Ge slower than Si in H₂O₂.", "A metal starts with at most four neighbours here, fewer than it has in many solids, and so may react far more easily than its film. Its levels include its uptake of water, which is taken to be fast, so they aren't like for like with a nonmetal's. It can take up only the case's own few waters, which it shares with any second metal, so it may still have too few.", {"for": ["OH⁻"], "about": "Water's own path also runs in such a bath, so a barrier above water's doesn't mean that this etchant slows the step."}, {"for": ["HF with H₃O⁺", "HCl"], "about": "The etchant's parts start together, and the cost of bringing them together from a dilute bath is left out."}], "members": [{"member": "water", "ωB97M-V": 21.9, "PBE0-D3(BJ)": 16.9, "r²SCAN-D4": 9.3, "LC-ωPBE-D3(BJ)": 24.0, "ωB97M-V in C-PCM": 10.4}, {"member": "OH⁻", "ωB97M-V": 21.4, "PBE0-D3(BJ)": 24.8, "r²SCAN-D4": 13.9, "LC-ωPBE-D3(BJ)": 30.7, "ωB97M-V in C-PCM": 13.8}, {"member": "HF", "ωB97M-V": -7.7, "PBE0-D3(BJ)": -6.0, "r²SCAN-D4": -24.2, "LC-ωPBE-D3(BJ)": -5.7, "ωB97M-V in C-PCM": -19.1}, {"member": "F⁻", "ωB97M-V": 41.1, "PBE0-D3(BJ)": 41.9, "r²SCAN-D4": 20.5, "LC-ωPBE-D3(BJ)": 48.7, "ωB97M-V in C-PCM": 23.3}, {"member": "HF₂⁻", "ωB97M-V": 11.4, "PBE0-D3(BJ)": 15.9, "r²SCAN-D4": -4.2, "LC-ωPBE-D3(BJ)": 19.8, "ωB97M-V in C-PCM": 7.8}, {"member": "HF with H₃O⁺", "ωB97M-V": -71.8, "PBE0-D3(BJ)": -58.0, "r²SCAN-D4": -73.1, "LC-ωPBE-D3(BJ)": -64.7, "ωB97M-V in C-PCM": -94.8}, {"member": "H₃PO₄", "ωB97M-V": -33.0, "PBE0-D3(BJ)": -33.2, "r²SCAN-D4": -45.5, "LC-ωPBE-D3(BJ)": -31.3, "ωB97M-V in C-PCM": -32.2}, {"member": "HCl", "ωB97M-V": -47.5, "PBE0-D3(BJ)": -37.2, "r²SCAN-D4": -45.6, "LC-ωPBE-D3(BJ)": -38.0, "ωB97M-V in C-PCM": -66.3}, {"member": "H₂O₂, keeping its O–O bond", "ωB97M-V": 28.3, "PBE0-D3(BJ)": 24.0, "LC-ωPBE-D3(BJ)": 32.2, "ωB97M-V in C-PCM": 22.9}]}, {"quantity": "the free energy of the whole reaction with the neutral reagent, between separate molecules with no explicit water at 25 °C, in kJ/mol", "methods_and_checks": ["Each cluster is a free molecule, whose name gives the bond that breaks after a dash, or as atoms 1 and 2 of its SMILES, and one step's rate isn't a film's etch rate. The functionals' values are def2-TZVPD single points by PySCF 2.15.1, in SMD water unless another continuum is named, on B3LYP-D4's structures, which a learned potential proposed, and with B3LYP-D4's vibrations. Any CCSD(T) is Psi4 1.11's DLPNO, with MP2's correction to the basis limit and ωB97M-V's solvation. The separate reactants are the cluster alone, and the etchant with its waters, each at 1 mol/L but for water, which is pure.", "Against eight measured equilibria, ωB97M-V's net reactions are 28 kJ/mol (109%) too favourable for the four in which HF replaces a borate's OH, and 6 (47%) off on average for the rest.", {"for": ["HF"], "about": "Against the NBS tables (Wagman et al., J. Phys. Chem. Ref. Data 11, Suppl. 2, 1982), ωB97M-V in SMD hydrates a lone HF 14 kJ/mol (43%) too weakly, and a water 4 kJ/mol (16%) too strongly, which by itself makes the side with HF too high."}], "members": [{"member": "water", "ωB97M-V": 21.0, "PBE0-D3(BJ)": 22.9, "r²SCAN-D4": 22.9, "LC-ωPBE-D3(BJ)": 22.3, "CCSD(T)": 22.1, "ωB97M-V in C-PCM": 25.7}, {"member": "HF", "ωB97M-V": -29.1, "PBE0-D3(BJ)": -26.5, "r²SCAN-D4": -28.4, "LC-ωPBE-D3(BJ)": -30.5, "CCSD(T)": -24.5, "ωB97M-V in C-PCM": -27.0}, {"member": "H₃PO₄", "ωB97M-V": -43.6, "PBE0-D3(BJ)": -47.0, "r²SCAN-D4": -46.8, "LC-ωPBE-D3(BJ)": -45.3, "CCSD(T)": -42.7, "ωB97M-V in C-PCM": -42.7}, {"member": "HCl", "ωB97M-V": -76.3, "PBE0-D3(BJ)": -78.7, "r²SCAN-D4": -74.8, "LC-ωPBE-D3(BJ)": -73.1, "CCSD(T)": -74.4, "ωB97M-V in C-PCM": -75.6}, {"member": "H₂O₂, keeping its O–O bond", "ωB97M-V": 23.0, "PBE0-D3(BJ)": 25.5, "r²SCAN-D4": 22.3, "LC-ωPBE-D3(BJ)": 25.5, "CCSD(T)": 23.8, "ωB97M-V in C-PCM": 26.7}], "agreement": {"margin": 4.0, "all methods": {"on_each_member's_sign": {"agree": 5, "disagree": 0}, "on_each_pair's_order": {"agree": 9, "disagree": 0, "too_close_to_tell": 1}}, "PBE0-D3(BJ) against ωB97M-V": {"on_each_member's_sign": {"agree": 5, "disagree": 0}, "on_each_pair's_order": {"agree": 9, "disagree": 0, "too_close_to_tell": 1}, "mean_difference": 0.24, "mean_absolute_difference_as_percent_of_the_mean_size": 6.6, "mean_absolute_difference_in_changes_between_members_as_percent_of_their_mean_size": 6.4}, "r²SCAN-D4 against ωB97M-V": {"on_each_member's_sign": {"agree": 5, "disagree": 0}, "on_each_pair's_order": {"agree": 9, "disagree": 0, "too_close_to_tell": 1}, "mean_difference": 0.04, "mean_absolute_difference_as_percent_of_the_mean_size": 4.1, "mean_absolute_difference_in_changes_between_members_as_percent_of_their_mean_size": 4.7}, "LC-ωPBE-D3(BJ) against ωB97M-V": {"on_each_member's_sign": {"agree": 5, "disagree": 0}, "on_each_pair's_order": {"agree": 9, "disagree": 0, "too_close_to_tell": 1}, "mean_difference": 0.78, "mean_absolute_difference_as_percent_of_the_mean_size": 5.2, "mean_absolute_difference_in_changes_between_members_as_percent_of_their_mean_size": 5.2}, "CCSD(T) against ωB97M-V": {"on_each_member's_sign": {"agree": 5, "disagree": 0}, "on_each_pair's_order": {"agree": 9, "disagree": 0, "too_close_to_tell": 1}, "mean_difference": 1.86, "mean_absolute_difference_as_percent_of_the_mean_size": 4.8, "mean_absolute_difference_in_changes_between_members_as_percent_of_their_mean_size": 3.3}, "ωB97M-V in C-PCM against ωB97M-V": {"on_each_member's_sign": {"agree": 5, "disagree": 0}, "on_each_pair's_order": {"agree": 9, "disagree": 0, "too_close_to_tell": 1}, "mean_difference": 2.42, "mean_absolute_difference_as_percent_of_the_mean_size": 6.3, "mean_absolute_difference_in_changes_between_members_as_percent_of_their_mean_size": 4.1}}}]}